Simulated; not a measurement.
{"material": "A free film of wurtzite (P6₃mc) GaN with (0001) faces, 4 layers of cations thick, in a 2×2 cell, at its crystal's own lattice, with 3 × (F⁻ added on the polarisation's positive face and H⁺ added on its negative one) in the cell", "series": ["A free film of a compound in the phase wurtzite (P6₃mc) with (0001) faces, 4 layers of cations thick, in a 2×2 cell, at its crystal's own lattice, with 3 × (F⁻ added on the polarisation's positive face and H⁺ added on its negative one) in the cell. What changes is the compound.", "A free film of wurtzite (P6₃mc) GaN with (0001) faces, 4 layers of cations thick, in a 2×2 cell, at its crystal's own lattice. What changes is what cancels the polarisation's bound charge.", "A free film of wurtzite (P6₃mc) GaN with (0001) faces, in a 2×2 cell, at its crystal's own lattice, with 3 × (F⁻ added on the polarisation's positive face and H⁺ added on its negative one) in the cell. What changes is the thickness."], "method": "Plane-wave PAW DFT in VASP 6.6.1, with static nuclei and a 600 eV cutoff, on a neutral periodic film of Ga16N16F3H3 with 14 Å of vacuum and a dipole correction. It was cut from the crystal's r²SCAN+rVV10 structure (indexed on a cell of 3.185, 3.185 and 5.188 Å at 90.0°, 90.0° and 120.0°), with a face of 6.369 × 6.369 Å at 60.0°. Energies are on a 3×3 k-mesh. Levels are on a 3×3 one with Γ, which can miss a band's edge, and so are HSE06's energies, as differences from r²SCAN+rVV10's. One-shot HSE06 is HSE06's energy and levels on r²SCAN+rVV10's orbitals, without self-consistency. There is no vibrational energy, substrate or electrode. The learned potential PET-MAD, with an electrostatic term of ours, relaxed 858 arrangements of a face on 1 cut of the crystal, with the inside held, and then 26 whole films. It also relaxed 5 starts made from the forms that like films take at another thickness or strain, in a smaller cell or in a like compound. With steps from PET-MAD, r²SCAN+rVV10 relaxed 2 structures, and this is the lowest that keeps the phase. The others ended +0.00 eV from it. No larger cell was searched, and no other phase unless this film or a like one fell into it. Its cations were cut only as they can be in the face's smallest cell. Every atom was free, with no symmetry. The other functionals' values are single points on that structure and on its crystal's. By our own marks, a film keeps its phase if at most a twentieth of its middle layers' bonds break, as few are new, and as vectors they lie within 0.28 Å of the crystal's on average. A bond that moves by over 1.2 Å counts as broken.", "known_errors": ["We have no measured energy for this sort of ending.", "The crystals' ionisation energies in HSE06, one-shot or self-consistent, against 9 from photoemission on oxides and GaN: 7% off on average (our mark is 10%), and 3 are too large in size; the changes between them are 71% off (mark 50%), and 24 of 27 go the right way. This missed our marks.", "A search with twice the effort, from another seed, found a lower form, by over 0.02 J/m², in 3 of 34 films with an ending or moved ions that keep their phase. The largest gain was 0.09 J/m², or 8% of their mean surface energy.", "The records give the forms so found, but a film with no such start may have missed as much.", "With hydrogen on the faces, the levels depend on which of several nearly tied arrangements is lowest. In 33 of our first 94 watered films with several forms, those within 0.1 eV of each other differed by over 0.5 eV in the vacuum's step, and by up to 1.9 eV, or 30% of an ionisation energy.", "In PBEsol, Quantum ESPRESSO's energies for each area differ from VASP's by 1.1% on average, in 82 of our bare films.", "On average over the 22 of our bare GaN films that had both, one-shot HSE06 differs from self-consistent HSE06 by 0.2% in the energy for each area, +0.15 eV (+2.4%) in the ionisation energy and -0.00 eV (-0.1%) in the gap."], "doubts": ["Some of these results are doubtful; see the notes after them."], "thickness_at_the_crystal's_density_nm": 1.04, "r²SCAN+rVV10_phase": "Of the 48 bonds that its middle has as cut, it has broken 0, and it has made 0 new. As vectors they lie 0.08 Å from the crystal's. The coordination there is 4.0. So it keeps its phase.", "energies": {"about": "The film's energy over that of its crystal and the gases, for the area of its two faces, so it's their mean. The cell takes up 3 HF, as free molecules at 0 K.", "surface_energy_J_per_m2": {"r²SCAN+rVV10": 0.249, "r²SCAN": 0.103, "PBEsol": 0.165, "LDA": 0.126, "one-shot HSE06": 0.168, "spread_as_percent_of_the_main_value": 59}, "the_compound's_usual_phase": "wurtzite (P6₃mc)", "the_film's_energy_over_that_phase's_crystal_and_the_gases_meV_per_cation": {"r²SCAN+rVV10": 68.2, "r²SCAN": 28.2, "PBEsol": 45.3, "LDA": 34.5, "one-shot HSE06": 45.9}, "energy_of_the_change_from_the_bare_film_eV": {"for": "each pair of charges", "r²SCAN+rVV10": -3.553, "r²SCAN": -3.462, "PBEsol": -3.106, "LDA": -3.274, "one-shot HSE06": -3.063, "methods_agree_on_the_sign": "yes"}}, "r²SCAN+rVV10_stress": {"about": "The film's stress beyond its crystal's, as the mean of its two faces. It's positive where a face would shrink, and x is along the cell's first axis.", "surface_stress_N_per_m": {"xx": 1.15, "yy": 1.13, "xy": -0.01}}, "r²SCAN+rVV10_polarisation": {"the_crystal's_bound_charge_by_formal_charges": "2.96 e on each face of the cell (135 μC/cm²), positive on the top", "opposite_charge_of_the_moved_ions_e": 3, "cations'_mean_shift_against_the_anions_along_x_y_and_the_normal_A": {"in_the_crystal": [0.0, 0.0, 0.64], "in_the_film's_middle": [0.0, 0.0, 0.646]}, "about_that_shift": "The film's is the crystal's, plus the mean change in each middle cation's offset from the centre of the 5 anions that are its nearest in the unstrained crystal.", "that_shift_in_the_middle_along_the_crystal's_as_percent_of_it": 101}, "levels_eV": {"the_top's_vacuum_over_the_bottom's": {"r²SCAN+rVV10": 3.2, "r²SCAN": 3.22, "PBEsol": 3.23, "LDA": 3.31}, "about_the_edges": "Against the vacuum beside each face. The film's own edges are its last filled and first empty levels, wherever in the film they lie. The crystal's edges are those of the bulk, placed by the mean potential at the middle layers' cations, so they leave out surface states and confinement.", "the_film's_own_edges": {"r²SCAN+rVV10": {"top": {"ionisation_energy": 7.61, "electron_affinity": 5.17}, "bottom": {"ionisation_energy": 4.41, "electron_affinity": 1.97}, "gap": 2.44}, "one-shot HSE06": {"top": {"ionisation_energy": 8.17, "electron_affinity": 4.88}, "bottom": {"ionisation_energy": 4.97, "electron_affinity": 1.67}, "gap": 3.29}}, "the_crystal's_edges": {"r²SCAN+rVV10": {"top": {"ionisation_energy": 7.56, "electron_affinity": 5.27}, "bottom": {"ionisation_energy": 4.35, "electron_affinity": 2.07}, "gap": 2.28}, "one-shot HSE06": {"top": {"ionisation_energy": 8.11, "electron_affinity": 4.95}, "bottom": {"ionisation_energy": 4.9, "electron_affinity": 1.74}, "gap": 3.16}}}, "r²SCAN+rVV10_structure": {"about": "Coordinations are Hoppe's effective ones, with their weighted bond lengths. An anion's charge is Bader's, with its hydrogens'. A face's anions are those down to 1.2 Å under its outer layer of cations.", "space_group_within_0.05_A": "P1", "its_cut_leaves_two_like_faces": false, "the_crystal": {"coordination": 4.0, "bond_A": 1.949, "bader_charge_e": 1.62, "anions": ["8 N on 4 cations at 1.95 Å, -1.62 e"]}, "layers_of_cations_from_the_top": {"coordination": [4.2, 4.0, 4.0, 4.0], "bond_A": [1.981, 1.95, 1.949, 1.937], "bader_charge_e": [1.76, 1.62, 1.62, 1.63]}, "spacings_between_them_A": [2.593, 2.594, 2.598], "their_changes_from_the_crystal's_percent": [-0.1, 0.0, 0.2], "each_face's_anions_and_any_foreign_ones_inside": {"top": ["3 F on 2 cations at 2.10 Å, -0.77 e", "4 N on 4 cations at 1.95 Å, -1.58 e"], "bottom": ["1 N on 3 cations at 1.88 Å, -1.60 e", "3 NH on 3 cations at 1.96 Å, -1.10 e"]}, "cell_A": [[6.369, 0.0, 0.0], [3.185, 5.516, 0.0], [0.0, 0.0, 24.8]], "fractional_positions": {"F": "0.9993 0.4465 0.7168; 0.4457 0.5589 0.7168; 0.5558 0.0008 0.7167", "Ga": "0.3326 0.3355 0.6688; 0.3442 0.8073 0.6604; 0.8501 0.3465 0.6604; 0.8048 0.8530 0.6603; 0.1591 0.6686 0.5590; 0.1730 0.1612 0.5588; 0.6668 0.1757 0.5588; 0.6667 0.6679 0.5551; 0.3338 0.3333 0.4541; 0.3327 0.8348 0.4533; 0.8300 0.8385 0.4533; 0.8354 0.3337 0.4526; 0.1662 0.6678 0.3498; 0.6735 0.6543 0.3483; 0.6730 0.1759 0.3480; 0.1534 0.1749 0.3480", "N": "0.1448 0.6713 0.6380; 0.6686 0.1881 0.6378; 0.1852 0.1471 0.6378; 0.6666 0.6687 0.6324; 0.3329 0.3352 0.5328; 0.8288 0.8417 0.5315; 0.3308 0.8304 0.5315; 0.8398 0.3327 0.5312; 0.6657 0.6697 0.4273; 0.1653 0.6676 0.4272; 0.6647 0.1697 0.4270; 0.1696 0.1666 0.4269; 0.8322 0.8356 0.3246; 0.3335 0.8347 0.3246; 0.3335 0.3344 0.3243; 0.8336 0.3350 0.3222", "H": "0.3322 0.8324 0.2835; 0.8354 0.8337 0.2835; 0.3315 0.3382 0.2832"}}, "notes_on_the_results": {"doubts": ["The bare film leaves this phase, so the energy of the change from it includes that, and is only rough. "]}, "run_times": ["a crystal's r²SCAN+rVV10 relaxation in VASP, with steps from PET-MAD (4 atoms): 391 s on 8 vCPUs (AMD EPYC).", "a search of the faces with the learned potential PET-MAD, 5 runs (8 to 38 atoms): 57 to 348 s each on 16 vCPUs (AMD EPYC, Intel Xeon).", "a film's r²SCAN+rVV10 relaxation in VASP, with steps from PET-MAD, 4 runs (38 atoms): 2,178 to 2,313 s each on 16 vCPUs (AMD EPYC).", "relaxations with the learned potential PET-MAD, 5 runs (8 to 38 atoms): 23 to 34 s each on 8 vCPUs (AMD EPYC, Intel Xeon).", "a film's single points in VASP, in r²SCAN+rVV10, r²SCAN, PBEsol and the LDA, with Bader's charges by critic2 (38 atoms): 1,293 s on 16 vCPUs (AMD EPYC).", "a film's one-shot HSE06 single point in VASP, after one in r²SCAN+rVV10 (38 atoms): 993 s on 16 vCPUs (Intel Xeon).", "a crystal's single points in VASP, in r²SCAN+rVV10, r²SCAN, PBEsol and the LDA, with Bader's charges by critic2 (16 atoms): 402 s on 16 vCPUs (AMD EPYC).", "a crystal's one-shot HSE06 single point in VASP, after one in r²SCAN+rVV10 (16 atoms): 633 s on 16 vCPUs (AMD EPYC).", "a crystal's single points in VASP, in r²SCAN+rVV10, r²SCAN, PBEsol and the LDA, with Bader's charges by critic2, 2 runs (4 atoms): 160 to 286 s each on 8 vCPUs (AMD EPYC).", "a crystal's one-shot HSE06 single point in VASP, after one in r²SCAN+rVV10, 2 runs (4 atoms): 238 to 320 s each on 8 vCPUs (AMD EPYC).", "a film's r²SCAN+rVV10 relaxation in VASP, with steps from PET-MAD, 4 runs (8 atoms): 278 to 1,892 s each on 8 vCPUs (Intel Xeon).", "a film's single points in VASP, in r²SCAN+rVV10, r²SCAN, PBEsol and the LDA, with Bader's charges by critic2 (8 atoms): 190 s on 8 vCPUs (Intel Xeon).", "a film's one-shot HSE06 single point in VASP, after one in r²SCAN+rVV10 (8 atoms): 276 s on 8 vCPUs (Intel Xeon).", "a film's HSE06 single point in VASP, after one in r²SCAN+rVV10 (8 atoms): 1,167 s on 16 vCPUs (AMD EPYC).", "a crystal's HSE06 single point in VASP, after one in r²SCAN+rVV10 (4 atoms): 1,598 s on 32 vCPUs (AMD EPYC).", "a molecule's r²SCAN+rVV10 relaxation in VASP, and its single points in the other functionals (2 atoms): 496 s on 16 vCPUs (AMD EPYC)."]}